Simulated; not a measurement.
{"formula": "MnC4N6", "space_group": "P4_2/mnm", "property": "band gap and magnetic moments under pressure", "method": {"name": "r²SCAN, from cells of slightly less and more volume with the shape and atoms relaxed, at 0 K", "program": "dft", "known_error": "In our tests of r²SCAN on nine mostly stiff crystals without moments, the gap's dE/d ln V was on average 1.0 eV from the measured one and its dE/dP 7 meV per GPa, though a soft crystal's error per GPa can be many times that, and those tests say nothing of a magnet's slopes."}, "notes": ["The remaining notes are on the crystal's structure and ground state.", "r²SCAN can choose the wrong magnetic order, or give one to a crystal that really has none."], "caution": "Some of these results are doubtful; see the notes after them.", "structure": {"cell": {"a": 6.953, "c": 7.541}, "sites": [["Mn", "2a", 0, 0, 0], ["C", "8j", 0.302, 0.302, 0.1504], ["N", "4f", 0.2372, 0.2372, 0], ["N", "8j", 0.3494, 0.3494, 0.2918]], "relaxed_in": "r²SCAN", "starting_structure": "a calculated one from the Materials Cloud three-dimensional crystals database, as copied in the data set Massive Atomic Diversity"}, "values": {"gap_slope_with_pressure_meV_per_GPa": -212, "gap_slope_with_log_volume_eV": 3.72, "least_direct_gap_slope_with_log_volume_eV": 2.73, "log_moment_slope_with_log_volume": 0.03, "hydrostatic_bulk_modulus_GPa": 17.5}, "ground_state": {"method": "r²SCAN", "program": "dft", "energy_above_hull_meV_per_atom": 301, "band_gap_eV": 2.91, "magnetic_order": "antiferromagnetic"}, "notes_on_the_results": {"notes": ["With 2% less and more volume (steps of 0.02 in ln V), and the shape and atoms relaxed, in the same magnetic order, the pressure changes by +0.36 and −0.34 GPa, which is a bulk modulus of 17.5 GPa. Each 1% of volume changes a by 0.58% and c by −0.15%.", "The r²SCAN gap changes by −77 meV when squeezed and by +72 meV when stretched, so dE/d ln V is 3.72 eV and dE/dP is −212.2 meV per GPa.", "The least direct gap changes by −56 meV when squeezed and by +53 meV when stretched, so its dE/d ln V is 2.73 eV and its dE/dP is −155.5 meV per GPa.", "The integral of the spin density's size, which is 0.45 μB per atom, changes by −0.06% when squeezed and by +0.07% when stretched, so d ln m/d ln V is 0.03.", "Its elastic constants didn't settle whether the structure is mechanically stable, and these results are for it with its symmetry kept.", "The remaining notes are on the crystal's structure and ground state.", "Without a U, the gap in r²SCAN of a compound with moments on an open d shell can be several times too narrow."]}, "run_times": {"this_property": ["r²SCAN relaxation in a fixed cell, 5 runs (22 atoms, 108 k-points, spin-polarised): from 22 s (4 steps) to 39 s (6 steps) on 16 vCPUs (AMD EPYC), summing to 2.2 min.", "r²SCAN single point with band energies, 3 runs (22 atoms, 108 k-points, spin-polarised): from 14 s (bands at 25 k-points) to 17 s (bands at 39 k-points) on 16 vCPUs (AMD EPYC), summing to 48 s.", "Together these used 48 vCPU-minutes."]}}